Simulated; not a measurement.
{"formula": "Sc2Ti2C3", "space_group": "C2/m", "property": "relaxed structure and formation energy", "method": {"name": "r²SCAN", "program": "dft", "known_error": "On alloys and other crystals with few anions or none in our tests, it missed measured formation enthalpies by 0.05 eV per atom and volumes by 1.5% on average. Its competing phases and elements may have used any of our builds. Put on one zero, their energies agreed within 0.13 meV per atom in nine of ten, but about one magnetic run in fifty ended in another state."}, "notes": ["A learned potential took the relaxation's first steps, and DFT finished it. No distortion of lower symmetry was looked for, except any that an order of spins or orbitals brings, so the crystal may be unstable against one.", "The hull is built from a list of measured and predicted phases of these elements, in the same method. Most of those were relaxed by a learned potential and then loosely by DFT, which in a few left the potential's cell as it was.", "In our tests the cohesive energies of 22 transition metals missed by 0.4 eV per atom on average, and a compound carries its elements' errors in proportion.", "The states at the Fermi level are averaged over about 0.1 eV.", "A label such as C1 counts that element's sites, in the structure's order.", "Our list of phases has no other structure of this formula, so none was compared."], "caution": "Some of these results are doubtful; see the notes after them.", "values": {"formation_energy_eV_per_atom": -0.762, "energy_above_hull_meV_per_atom": 50, "cohesive_energy_eV_per_atom": 6.51, "band_gap_eV": 0.0, "states_at_fermi_level_per_eV_per_atom": 0.43, "unenhanced_sommerfeld_coefficient_mJ_per_K2_per_mol_of_atoms": 1.02, "density_g_per_cm3": 4.05, "volume_Å3_per_atom": 13.0, "magnetic_order": "ferromagnetic", "kind_of_order_is_decided_in_this_method": false, "net_moment_μB_per_formula_unit": 0.29, "dimensions_of_bonding": 3, "is_polar": false, "nearest_neighbours_Å": {"Ti–C": 2.1, "Sc–C": 2.23}, "neighbours": {"Sc": "4 C (2 at 2.23 and 2 at 2.33 Å), 7 Ti at 3.05 to 3.38 Å and 5 Sc (2 at 3.09, 2 at 3.14 and 1 at 3.27 Å)", "Ti": "5 C (1 at 2.10, 2 at 2.19 and 2 at 2.20 Å), 5 Ti (2 at 3.01, 1 at 3.05 and 2 at 3.14 Å) and 7 Sc at 3.05 to 3.38 Å", "C1": "4 Ti at 2.19 Å and 2 Sc at 2.33 Å", "C2": "3 Ti (1 at 2.10 and 2 at 2.20 Å) and 3 Sc (2 at 2.23 and 1 at 2.33 Å)"}, "lowest_mixture_of_other_formulas": [{"formula": "Ti6C5", "space_group": "C2/m", "share_of_atoms": 0.524, "formation_energy_eV_per_atom": -0.984, "structure_is_from": "Alexandria"}, {"formula": "Sc4C3", "space_group": "I-43d", "share_of_atoms": 0.333, "formation_energy_eV_per_atom": -0.641, "structure_is_from": "the Materials Project"}, {"formula": "Sc2C", "space_group": "R-3m", "share_of_atoms": 0.143, "formation_energy_eV_per_atom": -0.579, "structure_is_by_analogy": true}], "energy_above_that_mixture_meV_per_atom": 50}, "structure": {"cell": {"a": 10.445, "b": 3.143, "c": 5.602, "beta": 98.36}, "sites": [["Sc", "4i", 0.1317, 0, 0.3737], ["Ti", "4i", 0.3698, 0, 0.093], ["C", "2a", 0, 0, 0], ["C", "4i", 0.2456, 0, 0.7626]], "relaxed_in": "r²SCAN", "before_relaxation": {"source": "a calculated one from the Alexandria database", "space_group": "C2/m", "cell": {"a": 10.467, "b": 3.144, "c": 5.617, "beta": 98.37}, "sites": [["Sc", "4i", 0.1316, 0, 0.3737], ["Ti", "4i", 0.3698, 0, 0.0934], ["C", "2a", 0, 0, 0], ["C", "4i", 0.2454, 0, 0.7619]]}}, "notes_on_the_results": {"notes": ["Through its 4 C, Sc shares edges with 2 Sc and 3 Ti, and corners with 3 Sc (Sc–C–Sc 90 to 180°) and 7 Ti. Through its 5 C, Ti shares edges with 3 Sc and 5 Ti, and corners with 7 Sc and 2 Ti (Ti–C–Ti 180°).", "The formation energy is relative to hcp Sc (ferromagnetic in r²SCAN, unlike the real metal; the moments lower that metal by about 40 meV per Sc atom), ω-Ti (lower in r²SCAN than its usual form) and graphite.", "The magnetic order is undecided, since a rougher run with opposed spins, which are slight within the atomic spheres, ended near or below parallel spins and wasn't followed up. DFT often gives a metal weak moments that the real one lacks, so this one's may not be real."]}, "run_times": {"relaxation_and_ground_state": ["The learned potential PET-MAD, first guess at the structure, which DFT may not use (7 atoms): 13 s on 4 vCPUs (AMD EPYC).", "r²SCAN single point, 5 runs (7 atoms): from 9 s (384 k-points, light settings) to 46 s (384 k-points, spin-polarised, light settings) on 4 vCPUs (AMD EPYC), summing to 95 s.", "r²SCAN single point, 5 runs (spin-polarised): from 12 s to 35 s (both of those: 14 atoms, 192 k-points, light settings) on 16 vCPUs (AMD EPYC), summing to 96 s.", "r²SCAN relaxation (7 atoms, 432 k-points, spin-polarised, 6 steps): 16 s on 16 vCPUs (AMD EPYC).", "r²SCAN single point with band energies (7 atoms, 1,024 k-points, bands at 732 k-points, spin-polarised): 22 s on 16 vCPUs (AMD EPYC).", "Together these used 43 vCPU-minutes."]}}